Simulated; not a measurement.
{"formula": "Sr3Ga3Ge2TaO14", "space_group": "P321", "property": "Bader charges", "method": {"name": "r²SCAN, with Bader's analysis of the density", "program": "our DFT code", "known_error": "In our tests on over 100 crystals, our DFT code's and VASP's mean charges of an element differed by 0.01 e in the median, and by about 0.3 e at most, in perchlorates, where our DFT code's match a calculation with all the electrons."}, "notes": ["A Bader charge is not an oxidation state: in a salt it's usually smaller, and in an alloy it also counts how the atoms share the space.", "Our own script averages the atoms' charges, and gives any maximum of the density on a bond between two like atoms of a non-metal or metalloid to those atoms.", "The values leave out spin–orbit coupling.", "The remaining notes are on the crystal's structure and ground state.", "In a wide-gap oxide of Ti, V, Nb, Ta, Mo or W, the gap in r²SCAN is typically 0 to 15% below the measured edge of absorption, by our tests."], "structure": {"cell": {"a": 8.395, "c": 5.118}, "sites": [["Sr", "3e", 0.4248, 0, 0], ["Ga", "3f", 0.7516, 0, 0.5], ["Ge", "2d", "1/3", "2/3", 0.4688], ["Ta", "1a", 0, 0, 0], ["O", "2d", "1/3", "2/3", 0.8038], ["O", "6g", 0.0905, 0.2183, 0.7674], ["O", "6g", 0.1589, 0.6951, 0.3204]], "relaxed_in": "r²SCAN", "starting_structure": "a calculated one from the Materials Cloud three-dimensional crystals database, as copied in the data set Massive Atomic Diversity"}, "values": {"mean_charges_e": {"Sr": 1.68, "Ga": 1.97, "Ge": 2.41, "Ta": 3.05, "O": -1.34}, "mean_basin_volumes_Å3": {"Sr": 17.2, "Ga": 8.2, "Ge": 8.2, "Ta": 8.9, "O": 15.1}}, "ground_state": {"method": "r²SCAN", "program": "our DFT code", "energy_above_hull_meV_per_atom": 0, "magnetic_order": "none"}, "run_times": {"this_property": ["Our DFT code, r²SCAN single point with Bader charges (23 atoms, 180 k-points): 14 s on 16 vCPUs (AMD EPYC)."]}}